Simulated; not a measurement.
{"series": "SnSSe (S–Sn–Se from the bottom) on one layer, parallel, on a common lattice", "what_changes": "the lower layer", "about": "These values are gathered from the members' own records, and the series may have further members that aren't given here. A pair of members is compared in the methods that have both. The methods disagree on it if two put it in opposite orders, each by more than any stated margin, and it's otherwise too close to tell if one is within that margin. Signs are counted likewise. A percentage is null where the mean size is within the margin. Agreement between methods doesn't show that they're right.", "quantities": [{"quantity": "the size of the change in the potential's step between the two hollow stackings, in mV", "methods_and_checks": ["Plane-wave PAW DFT in VASP, for free-standing layers with static nuclei, each in its method's own structure. Any values in HSE06 or the RPA are instead single points on the r²SCAN+rVV10 structures. Each layer's type of structure is assumed, and it may never have been made in that form. r²SCAN+rVV10's steps are 10% off measured ones in bilayers and 20% in thicker stacks, for BN and dichalcogenides. It puts MoS₂'s above those of WS₂, MoSe₂ and WSe₂, where the one study of all four puts it lowest. Barriers, binding energies and gaps weren't checked against measurements, and the one wall's width that was is 51% too large. "], "members": [{"member": "GaSe", "r²SCAN+rVV10": 67.7, "LDA": 125.8, "HSE06-D3(BJ)": 52.2}, {"member": "HfSe₂", "note": "In rev-vdW-DF2 with spin–orbit coupling and LDA a gap is under 0.15 eV, or closed. So small a gap is rough, since the k-mesh and the smearing can move it by a few hundredths of an eV or more. Its own record lists a doubt.", "r²SCAN+rVV10": 17.2, "LDA": 7.9, "HSE06-D3(BJ)": 15.1}, {"member": "PtSe₂", "note": "In rev-vdW-DF2 with spin–orbit coupling and LDA a gap is under 0.15 eV, or closed. So small a gap is rough, since the k-mesh and the smearing can move it by a few hundredths of an eV or more. Its own record lists a doubt.", "r²SCAN+rVV10": 66.2, "LDA": 59.0, "HSE06-D3(BJ)": 68.4}, {"member": "SnSSe (S–Sn–Se from the bottom)", "r²SCAN+rVV10": 49.2, "LDA": 97.3, "HSE06-D3(BJ)": 35.0}, {"member": "SnSe₂", "r²SCAN+rVV10": 58.0, "LDA": 114.0, "HSE06-D3(BJ)": 41.7}, {"member": "SnS₂", "r²SCAN+rVV10": 0.1, "LDA": 3.2, "HSE06-D3(BJ)": 0.4}, {"member": "ZrSe₂", "note": "In rev-vdW-DF2 with spin–orbit coupling, LDA, rev-vdW-DF2 and optB86b-vdW a gap is under 0.15 eV, or closed. So small a gap is rough, since the k-mesh and the smearing can move it by a few hundredths of an eV or more. Its own record lists a doubt.", "r²SCAN+rVV10": 21.5, "LDA": 12.8, "HSE06-D3(BJ)": 19.0}, {"member": "ZrS₂", "r²SCAN+rVV10": 13.2, "LDA": 13.8, "HSE06-D3(BJ)": 5.5}], "agreement": {"margin": 1.0, "all methods": {"on_each_member's_sign": {"agree": 6, "disagree": 0, "too_close_to_tell": 2}, "on_each_pair's_order": {"agree": 21, "disagree": 5, "too_close_to_tell": 2}}, "LDA against r²SCAN+rVV10": {"on_each_member's_sign": {"agree": 7, "disagree": 0, "too_close_to_tell": 1}, "on_each_pair's_order": {"agree": 24, "disagree": 3, "too_close_to_tell": 1}, "mean_difference": 17.6, "mean_absolute_difference_as_percent_of_the_mean_size": 65.2, "mean_absolute_difference_in_changes_between_members_as_percent_of_their_mean_size": 108.5}, "HSE06-D3(BJ) against r²SCAN+rVV10": {"on_each_member's_sign": {"agree": 7, "disagree": 0, "too_close_to_tell": 1}, "on_each_pair's_order": {"agree": 27, "disagree": 1}, "mean_difference": -6.97, "mean_absolute_difference_as_percent_of_the_mean_size": 20.7, "mean_absolute_difference_in_changes_between_members_as_percent_of_their_mean_size": 28.1}}}, {"quantity": "the barrier to sliding out of the lower hollow, in meV per cell"}, {"quantity": "the binding energy, in meV/Å²"}, {"quantity": "the spacing in the lower hollow, in Å", "methods_and_checks": ["Plane-wave PAW DFT in VASP, for free-standing layers with static nuclei, each in its method's own structure. Any values in HSE06 or the RPA are instead single points on the r²SCAN+rVV10 structures. Each layer's type of structure is assumed, and it may never have been made in that form. r²SCAN+rVV10's steps are 10% off measured ones in bilayers and 20% in thicker stacks, for BN and dichalcogenides. It puts MoS₂'s above those of WS₂, MoSe₂ and WSe₂, where the one study of all four puts it lowest. Barriers, binding energies and gaps weren't checked against measurements, and the one wall's width that was is 51% too large. "], "members": [{"member": "GaSe", "r²SCAN+rVV10": 3.146, "LDA": 2.894}, {"member": "HfSe₂", "note": "In rev-vdW-DF2 with spin–orbit coupling and LDA a gap is under 0.15 eV, or closed. So small a gap is rough, since the k-mesh and the smearing can move it by a few hundredths of an eV or more. Its own record lists a doubt.", "r²SCAN+rVV10": 3.041, "LDA": 2.757}, {"member": "PtSe₂", "note": "In rev-vdW-DF2 with spin–orbit coupling and LDA a gap is under 0.15 eV, or closed. So small a gap is rough, since the k-mesh and the smearing can move it by a few hundredths of an eV or more. Its own record lists a doubt.", "r²SCAN+rVV10": 3.026, "LDA": 2.431}, {"member": "SnSSe (Se–Sn–S from the bottom)", "r²SCAN+rVV10": 2.977, "LDA": 2.617}, {"member": "SnSSe (S–Sn–Se from the bottom)", "r²SCAN+rVV10": 3.085, "LDA": 2.734}, {"member": "SnSe₂", "r²SCAN+rVV10": 3.045, "LDA": 2.666}, {"member": "SnS₂", "r²SCAN+rVV10": 3.019, "LDA": 2.689}, {"member": "ZrSe₂", "note": "In rev-vdW-DF2 with spin–orbit coupling, LDA, rev-vdW-DF2 and optB86b-vdW a gap is under 0.15 eV, or closed. So small a gap is rough, since the k-mesh and the smearing can move it by a few hundredths of an eV or more. Its own record lists a doubt.", "r²SCAN+rVV10": 3.005, "LDA": 2.708}, {"member": "ZrS₂", "r²SCAN+rVV10": 3.004, "LDA": 2.74}], "agreement": {"margin": 0.005, "all methods": {"on_each_member's_sign": {"agree": 9, "disagree": 0}, "on_each_pair's_order": {"agree": 23, "disagree": 11, "too_close_to_tell": 2}}, "LDA against r²SCAN+rVV10": {"on_each_member's_sign": {"agree": 9, "disagree": 0}, "on_each_pair's_order": {"agree": 23, "disagree": 11, "too_close_to_tell": 2}, "mean_difference": -0.346, "mean_absolute_difference_as_percent_of_the_mean_size": 11.4, "mean_absolute_difference_in_changes_between_members_as_percent_of_their_mean_size": 188.3}}}, {"quantity": "the gap in the hollow that is lower in r²SCAN+rVV10, in eV", "methods_and_checks": ["Plane-wave PAW DFT in VASP, for free-standing layers with static nuclei, each in its method's own structure. Any values in HSE06 or the RPA are instead single points on the r²SCAN+rVV10 structures. Each layer's type of structure is assumed, and it may never have been made in that form. r²SCAN+rVV10's steps are 10% off measured ones in bilayers and 20% in thicker stacks, for BN and dichalcogenides. It puts MoS₂'s above those of WS₂, MoSe₂ and WSe₂, where the one study of all four puts it lowest. Barriers, binding energies and gaps weren't checked against measurements, and the one wall's width that was is 51% too large. "], "members": [{"member": "GaSe", "r²SCAN+rVV10": 0.698, "LDA": 0.454, "HSE06": 1.113}, {"member": "HfSe₂", "note": "In rev-vdW-DF2 with spin–orbit coupling and LDA a gap is under 0.15 eV, or closed. So small a gap is rough, since the k-mesh and the smearing can move it by a few hundredths of an eV or more. Its own record lists a doubt.", "r²SCAN+rVV10": 0.567, "LDA": 0.12, "HSE06": 0.925}, {"member": "PtSe₂", "note": "In rev-vdW-DF2 with spin–orbit coupling and LDA a gap is under 0.15 eV, or closed. So small a gap is rough, since the k-mesh and the smearing can move it by a few hundredths of an eV or more. Its own record lists a doubt.", "r²SCAN+rVV10": 0.623, "LDA": 0.23, "HSE06": 1.002}, {"member": "SnSSe (Se–Sn–S from the bottom)", "r²SCAN+rVV10": 1.242, "LDA": 0.786, "HSE06": 1.658}, {"member": "SnSSe (S–Sn–Se from the bottom)", "r²SCAN+rVV10": 1.091, "LDA": 0.72, "HSE06": 1.474}, {"member": "SnSe₂", "r²SCAN+rVV10": 0.881, "LDA": 0.517, "HSE06": 1.243}, {"member": "SnS₂", "r²SCAN+rVV10": 1.217, "LDA": 0.762, "HSE06": 1.638}, {"member": "ZrSe₂", "note": "In rev-vdW-DF2 with spin–orbit coupling, LDA, rev-vdW-DF2 and optB86b-vdW a gap is under 0.15 eV, or closed. So small a gap is rough, since the k-mesh and the smearing can move it by a few hundredths of an eV or more. Its own record lists a doubt.", "r²SCAN+rVV10": 0.539, "LDA": 0.078, "HSE06": 0.893}, {"member": "ZrS₂", "r²SCAN+rVV10": 1.16, "LDA": 0.57, "HSE06": 1.576}]}]}